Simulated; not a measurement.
{"formula": "Sc5Ru6Si", "space_group": "Immm", "property": "optical response and colour of a metal", "method": {"name": "r²SCAN", "program": "dft", "known_error": "In our tests on 21 metals, its reflectance near 633 nm missed the measured one by 4 percentage points in the median, but by 19 to 28 in copper, TiN and AuAl₂, and in an earlier test by 38 in VN."}, "notes": ["The spectrum is that of independent particles, without local fields or spin–orbit coupling. The free electrons' damping isn't calculated, but taken as 0.1 eV. The transitions between bands are smeared by 0.1 eV, and their lifetimes, which would smooth peaks and dips, are left out.", "A reflectance is a flat surface's at normal incidence, and the colour is that of its mirror reflection in daylight. They and ε are means over polarisations. The film is free-standing and has that mean ε, and the sunlight is AM1.5G. The sphere is far smaller than the wavelength, and a value for a range is a mean over photon energy. The dip is the lowest clear local minimum from 390 to 750 nm, and its place is only rough.", "The lowest plasmon is taken as the first energy at which ε₁ rises through zero with an ε₂ under 2, or under 5 if that zero is sharp. The strongest peak of energy loss can lie far higher. Over 8 eV ε₁ often grazes zero, so the plasmon can be many eV wide, and another zero could have counted. Its energy hasn't been tested against measurement."], "values": {"unscreened_plasma_energy_of_free_electrons_eV": 4.17, "least_unscreened_plasma_energy_over_polarisations_eV": 3.12, "polarisation_of_plasmon_and_onset": "along b", "lowest_plasmon_eV": 12.02, "interband_onset_eV": null, "reflectance_percent": {"450 nm": 44, "550 nm": 40, "633 nm": 37, "650 nm": 37}, "permittivity_at_633_nm": {"ε1": 3.6, "ε2": 9.3}, "dip_in_reflectance": {"wavelength_nm": 620, "reflectance_percent": 37}, "interband_ε2": {"0.5 eV": 125, "0.75 eV": 68, "1 eV": 37, "1.25 eV": 18, "1.5 eV": 11, "2 eV": 9.6, "3 eV": 15, "5 eV": 16}, "colour_CIELAB": {"L*": 69, "a*": -3, "b*": -4, "C*": 5}, "sunlight_absorbed_by_an_opaque_piece_percent": 41, "daylight_through_a_10_nm_film_percent": 35, "width_of_hyperbolic_range_eV": 0.0, "absorption_of_a_small_sphere_in_water_um2_per_um3": {"400 to 700 nm": 14, "700 to 1350 nm": 7.8}, "mean_interband_ε2_from_800_to_2500_nm": 45}, "structure": {"cell": {"a": 4.437, "b": 6.314, "c": 13.298}, "sites": [["Sc", "2a", 0, 0, 0], ["Sc", "4i", 0, 0, 0.3375], ["Sc", "4j", 0.5, 0, 0.1675], ["Ru", "4h", 0, 0.2366, 0.5], ["Ru", "8l", 0, 0.2573, 0.16], ["Si", "2d", 0.5, 0, 0.5]], "relaxed_in": "r²SCAN", "starting_structure": "a calculated one from the Alexandria database"}, "ground_state": {"method": "r²SCAN", "program": "dft", "energy_above_hull_meV_per_atom": 19, "magnetic_order": "none"}, "notes_on_the_results": {"notes": ["The free electrons' plasma energy is 4.17 eV (3.3 along a, 5.6 along b and 3.1 along c). The plasmon is given for light polarised along b, where the crystal conducts best. That polarisation's ε₁ first rises through zero at 1.71 eV, but with an ε₂ of 8.1 that is too damped to count as a plasmon. The lowest zero that is sharp, or has little loss, is the plasmon at 12.02 eV.", "Up to 8 eV, the mean ε₂ of the transitions between bands has a local peak of 19 at 4.6 eV. For light polarised along b, the ε₂ of the transitions between bands is already over 1 at 0.3 eV, the lowest energy that is looked at, so no onset is given. A clear window, in which it stays under 1 just above the plasmon, is looked for only where the plasmon lies under 5 eV.", "Between 0.5 and 5 eV, a small sphere of it in water absorbs with its most prominent peak at 1.75 eV, where its cross-section for each volume is 20 μm² per μm³ and ε is −2.9 + 8.0i for the polarisation that absorbs most. By 5 eV that cross-section has risen further, to 33. The sphere's plasmon needs ε₁ near −3.5 and a small ε₂.", "From 1.72 eV to 1.93 eV, ε₁ is negative for one polarisation and positive for another, and that is the widest of several such stretches. But to count as hyperbolic it has to be larger in size than ε₂ in both, and no such range is 0.05 eV wide. Within that stretch it comes nearest at 1.81 eV, where ε is −0.84 + 8.1i along a, 2.9 + 8.4i along b and −3.0 + 9.1i along c."]}, "run_times": {"this_property": ["r²SCAN single point with independent-particle optics (12 atoms, 320 k-points, 160-point k-mesh for the optics, 191 bands, k·p interpolation between the k-points): 2.8 min on 4 vCPUs (AMD EPYC)."]}}